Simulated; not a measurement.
{"formula": "YPtSb", "space_group": "F-43m", "property": "relaxed structure and ground state", "method": {"name": "PBE", "program": "dft", "in_general": "The crystal is relaxed with density functional theory in a plane-wave PAW code, using PBE, a GGA functional, with spin. DFT starts from a learned potential's guess (PET-MAD or PET-OMat) where that lies near the starting structure, and from the starting structure too where the guess goes far. A few collinear magnetic orders are tried wherever a moment survives, and the relaxation keeps the starting symmetry unless such an order lowers it. All this is at 0 K, for perfectly ordered crystals, without zero-point energy, spin–orbit coupling, a Hubbard U or long-range dispersion forces."}, "structure": {"cell": {"a": 6.62}, "sites": [["Y", "4a", 0, 0, 0], ["Pt", "4c", 0.25, 0.25, 0.25], ["Sb", "4b", 0.5, 0.5, 0.5]], "relaxed_in": "PBE", "starting_structure": "a measured one from the Crystallography Open Database", "before_relaxation": {"space_group": "F-43m", "cell": {"a": 6.516}, "sites": [["Y", "4a", 0, 0, 0], ["Pt", "4c", 0.25, 0.25, 0.25], ["Sb", "4b", 0.5, 0.5, 0.5]]}}, "values": {"volume_Å3_per_atom": 24.17, "density_g_per_cm3": 9.29, "formation_energy_eV_per_atom": -1.217, "band_gap_eV": 0.09, "least_direct_gap_eV": 0.09, "magnetic_order": "none"}, "measured": ["Measured at an unlisted temperature: a = 6.516 Å (Proc. Rare Earth Res. Conf., 11th 2, 642, 1974; COD 1537831). The relaxed volume is 4.9% larger."], "notes_on_the_results": {"notes": ["Relaxed YPtSb: space group F-43m, 3 atoms in the primitive cell, 24.17 Å³ per atom, 9.29 g/cm³", "Neighbours: Y has 4 Pt at 2.87 Å and 6 Sb at 3.31 Å. Pt has 4 Y at 2.87 Å and 4 Sb at 2.87 Å. Sb has 4 Pt at 2.87 Å and 6 Y at 3.31 Å.", "Formation energy: −1.217 eV per atom, from hcp Y (space group P6_3/mmc), fcc Pt (space group Fm-3m) and rhombohedral Sb (space group R-3m).", "Magnetism: no moments. No lower state came from starting with parallel spins.", "Band gap (PBE): 0.09 eV, direct, at Γ."]}, "run_times": {"this_calculation": ["PBE single point, 4 runs (3 atoms): from 4 s (5×5×5 k-mesh, spin-polarised) to 8 s (432 k-points, spin-polarised, light settings) on 4 vCPUs (Intel Xeon), summing to 22 s.", "PBE relaxation, 3 runs (3 atoms): from 7 s (7×7×7 k-mesh, 4 steps) to 9 s (14×14×14 k-mesh, 3 steps) on 4 vCPUs (Intel Xeon), summing to 23 s.", "PBE single point with band energies, 3 runs (3 atoms, 9×9×9 k-mesh): from 6 s (bands at 2 k-points) to 12 s (bands at 108 k-points) on 4 vCPUs (Intel Xeon), summing to 24 s.", "Together these used 4.6 vCPU-minutes."]}}